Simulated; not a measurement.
{"formula": "GdCrO3", "space_group": "Pnma", "property": "lattice thermal conductivity", "of": {"temperature_K": 300}, "method": {"name": "the phonons' Boltzmann equation with three-phonon, four-phonon and isotope scattering but none by spins, and wave-like tunnelling between branches, on forces from r²SCAN+U", "program": "The DFT code, phono3py 4.13 and FourPhonon 1.3, with our own scripts for the force constants", "known_error": "In our test of r²SCAN near 300 K on 44 crystals that are bonded in three dimensions, it lay typically 13% above single crystals' measured values and 50% above polycrystals', and one in ten was off by a factor of 2. None of those was a metal or a magnet, or held hydrogen."}, "notes": ["The conductivity is a mean over directions, for the perfect lattice as it is at 0 K, whether or not that survives to this temperature.", "The force constants were fitted to the forces in 70 randomly displaced supercells, with Born charges found by perturbation theory with PBEsol+U, on the crystal as relaxed in that, with a U of 2.8 eV on Cr.", "The strongest bonds set the cubic forces' share, which says little of a loosely held atom.", "The carriers' medians are weighted by the heat that each mode carries, and that of the free path needn't be the product of the other two. These medians follow whichever modes still carry the heat, so more scattering can raise them.", "Branches are counted from the lowest at each wavevector.", "The phonons' mesh has 315 wavevectors, and a listed mode's share of the heat is that of all its equivalent wavevectors together. The modes nearest Γ also stand for the longer waves that the mesh misses, so their shares, and those of the lowest frequencies, depend on the mesh.", "Tunnelling between branches is in the conductivity, and is left out of the shares of the heat and of the medians.", "The heat capacity and the diffusivity too are the vibrations' alone.", "Wavevectors q are in the reciprocal axes of the conventional cell.", "The remaining notes are on the crystal's structure and ground state.", "In our tests on oxides, the gap in r²SCAN with a U missed measured ones by 0.5 eV on average, and was about as often too wide as too narrow.", "r²SCAN+U can choose the wrong magnetic order, or give one to a crystal that really has none."], "caution": "The crystal's structure or ground state is in some doubt; see the notes after the results.", "values": {"conductivity_W_per_m_K": 9.4, "conductivity_by_axis_W_per_m_K": {"a": 9.2, "b": 9.6, "c": 9.6}, "isotopically_pure_conductivity_W_per_m_K": 9.5, "conductivity_in_100_nm_grains_W_per_m_K": 5.0, "conductivity_by_axis_within_one_100_nm_grain_W_per_m_K": {"a": 5.0, "b": 5.1, "c": 4.9}, "frequency_below_which_heat_is_carried_in_100_nm_grains_cm-1": {"50%": 78, "90%": 293}, "percent_of_heat_by_the_lowest_three_branches_in_100_nm_grains": 64, "lattice_thermal_diffusivity_mm2_per_s": 3.3, "isochoric_heat_capacity_MJ_per_m3_K": 2.85, "heat_carriers": {"median_free_path_nm": 95, "median_speed_km_per_s": 3.2, "median_lifetime_ps": 28, "percent_of_heat_capacity_that_carries_half_the_heat": 0.44}, "frequency_below_which_heat_is_carried_cm-1": {"50%": 63, "90%": 225}, "percent_of_heat_by_frequency_cm-1": {"0 to 50": 32, "50 to 100": 50, "100 to 150": 5, "150 to 200": 1, "200 to 250": 3, "250 to 300": 4, "over 300": 5}, "percent_of_heat_by_branch": {"1": 25, "2": 25, "3": 31, "4": 2, "5": 1, "6": 1, "7 to 60": 15}, "modes_that_carry_the_most_heat": [{"branch": 3, "at": "q = (0, 0, 1/9)", "equivalent_wavevectors": 2, "frequency_cm-1": 45, "speed_km_per_s": 6.1, "lifetime_ps": 96, "percent_of_heat": 6.9}, {"branch": 3, "at": "q = (0, 1/5, 0)", "equivalent_wavevectors": 2, "frequency_cm-1": 57, "speed_km_per_s": 6.0, "lifetime_ps": 42, "percent_of_heat": 4.0}, {"branch": 3, "at": "q = (1/7, 0, 0)", "equivalent_wavevectors": 2, "frequency_cm-1": 52, "speed_km_per_s": 5.5, "lifetime_ps": 49, "percent_of_heat": 3.8}, {"branch": 3, "at": "q = (0, 1/5, 1/9)", "equivalent_wavevectors": 4, "frequency_cm-1": 70, "speed_km_per_s": 5.5, "lifetime_ps": 30, "percent_of_heat": 3.8}, {"branch": 3, "at": "q = (1/7, 1/5, 0)", "equivalent_wavevectors": 4, "frequency_cm-1": 77, "speed_km_per_s": 5.3, "lifetime_ps": 30, "percent_of_heat": 3.6}, {"branch": 3, "at": "q = (1/7, 0, 1/9)", "equivalent_wavevectors": 4, "frequency_cm-1": 72, "speed_km_per_s": 5.7, "lifetime_ps": 25, "percent_of_heat": 3.3}, {"branch": 3, "at": "q = (1/7, 1/5, 1/9)", "equivalent_wavevectors": 8, "frequency_cm-1": 88, "speed_km_per_s": 4.8, "lifetime_ps": 18, "percent_of_heat": 3.1}, {"branch": 1, "at": "q = (1/7, 0, 1/9)", "equivalent_wavevectors": 4, "frequency_cm-1": 34, "speed_km_per_s": 2.9, "lifetime_ps": 72, "percent_of_heat": 2.5}], "heat_capacity_weighted_anharmonic_linewidth_percent_of_frequency": 1.4, "cubic_forces_at_classical_thermal_displacements_percent_of_harmonic": 14, "four_phonon_percent_of_heat_carrying_phonons_scattering": 6, "tunnelling_percent_of_conductivity": 4}, "structure": {"cell": {"a": 5.536, "b": 7.611, "c": 5.311}, "sites": [["Gd", "4c", 0.0607, 0.25, 0.4848], ["Cr", "4a", 0, 0, 0], ["O", "4c", 0.4705, 0.25, 0.597], ["O", "8d", 0.2019, 0.5503, 0.6986]], "relaxed_in": "r²SCAN+U (U = 1 eV on Cr)", "starting_structure": "a measured one from the Crystallography Open Database"}, "ground_state": {"method": "r²SCAN+U", "program": "dft", "energy_above_hull_meV_per_atom": 0, "magnetic_order": "antiferromagnetic", "kind_of_order_is_decided_in_this_method": false}, "notes_on_the_results": {"notes": ["The forces are those of the antiferromagnetic state that was calculated, at 0 K. Its spins then have less symmetry than the crystal, so the fit averages the force constants over their domains, and misses the harmonic forces by 0.3%. Heat that the spins carry is left out, and so is their scattering of phonons. That scattering would lower the lattice's part, above all where the spins are disordered. In our test at 300 K, MnF₂, MnO and MnTe, and NiO and Fe₂O₃ with a U, came out at 0.7 to 1.4 times their measured conductivities, but Cr₂O₃ at 3.4 times.", "The conductivity would be 6% higher without four-phonon scattering, and unchanged in the relaxation-time approximation.", "Our own correction for the longest sound waves, which phono3py's mesh samples poorly, gives 19% of the conductivity.", "The grains' walls are taken to scatter every phonon. The conductivity in grains includes 0.34 W/(m K) of tunnelling, which was calculated again with the walls' scattering added to the modes' widths. The values by axis within one grain include tunnelling.", "Tunnelling isn't calculated again for the mean values without four-phonon scattering and with one isotope of each element, but is held at 0.34 W/(m K).", "By the fitted force constants, the lowest optical mode at Γ is 91 cm⁻¹, moving the atoms mostly along b, with 90% of its kinetic energy on Gd; and the lowest mode of the waves that double the cell, at q = (0, 1/2, 0), is 72 cm⁻¹, moving the atoms mostly along c, with 73% of its kinetic energy on Gd, 13% on O and 13% on Cr. A mode can be low because its atoms are heavy, so these shares needn't show which atom is held most loosely.", "A separate calculation of its harmonic spectrum, by frozen waves, found no imaginary mode at its own wavevectors.", "The remaining notes are on the crystal's structure and ground state.", "The magnetic order is undecided, since the lowest states are too close to rank with confidence."]}, "run_times": {"this_property": ["Drawing of randomly displaced supercells: 2 s on 4 vCPUs (AMD EPYC).", "r²SCAN+U single point, 74 runs (spin-polarised): from 19 s (60 atoms, 6 k-points) to 75 s (100 atoms, 6 k-points) on 16 vCPUs (AMD EPYC), summing to 50 min.", "PBEsol+U single point (20 atoms, 36 k-points, spin-polarised): 27 s on 4 vCPUs (AMD EPYC).", "PBEsol+U single point (20 atoms, 200 k-points, spin-polarised): 37 s on 16 vCPUs (AMD EPYC).", "PBEsol+U relaxation (20 atoms, 36 k-points, spin-polarised, 6 steps): 21 s on 16 vCPUs (AMD EPYC).", "PBEsol+U single point with band energies, 4 runs (20 atoms, 200 k-points, spin-polarised): from 33 s (bands at 15 k-points) to 45 s (bands at 62 k-points) on 16 vCPUs (AMD EPYC), summing to 2.7 min.", "PBEsol+U DFPT permittivity and Born charges with their ground state (20 atoms, 72 k-points, further k-points of its own for the field's response, spin-polarised): 67 s on 16 vCPUs (AMD EPYC).", "phono3py and FourPhonon, phonon Boltzmann transport with three-phonon scattering and randomly sampled four-phonon processes, after a fit of force constants to given forces (20 atoms, 315 three-phonon q-points): 4.5 min on 16 vCPUs (AMD EPYC).", "Together these used 16 vCPU-hours."]}}